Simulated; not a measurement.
{"title": "On bare monoclinic ZrO₂(-111), Hacac hands one acac to one Zr atom, while the rest of it bonds to an O atom", "sort": "barrier of a ligand's transfer to an oxide", "process": "A model of a step in thermal atomic layer etching. Materials and reagents are varied systematically, so this pair needn't be a known or workable etch.", "equation": "O* + Hacac → O–H* + acac*", "notation": "A star marks what is bound to the surface. Each gas is the one written molecule, though some would condense or form dimers, as those of Al and Ga do strongly. acac is acetylacetonate.", "surface": "bare monoclinic ZrO₂(-111). The reacting atom is one of the top Zr atoms, chosen for its low coordination. It starts with 6 O as neighbours. Only paths that hand the ligand to that atom were searched.", "series": [{"series": "On oxides, Hacac hands one acac to a metal atom, while the rest of it bonds to an O atom", "what_changes": "the surface", "here": "bare monoclinic ZrO₂(-111)"}, {"series": "On bare monoclinic ZrO₂(-111), HL hands one L to one Zr atom, while the rest of it bonds to an O atom", "what_changes": "the ligand L", "here": "acac"}], "method": {"slab": "The slab was cut from the bulk crystal, with 3 trilayers, of which the lowest is held. Its back is bare and relaxed. For this record DFT relaxed all but the 36 held atoms of the slab's 108 (Zr₃₆O₇₂), in a periodic cell of 11.97 by 12.18 Å at 114° (1.33 nm²) that is 27.5 Å high.", "dft": "Plane-wave PAW DFT, with a cutoff of 540 eV (around which the plane waves fade out), the Γ point alone, Gaussian smearing of 0.02 eV and a dipole correction. Each gas is one molecule in a box, at the same cutoff. Structures were converged on r²SCAN+rVV10's own forces, to 0.03 eV/Å unless a doubt says otherwise, by our optimiser, in which a learned potential only chooses the next point. Each energy is then a single point with a search for lower electronic states, magnetic ones included. The values in HSE06-D3(BJ), rev-vdW-DF2, RPBE and ωB97M-V are such single points on r²SCAN+rVV10's structures, and not those methods' own minima or saddles. RPBE has no dispersion term, so can put a state that dispersion binds, as it does a large adsorbed molecule, far too high.", "search": "Paths were searched with the potential PET-MAD (PET-MAD-S 1.6, learned from r²SCAN without spin), with D3(BJ) added. From 16 choices of reacting atoms it relaxed 224 poses with the bonds half made, tried to climb from 32 of them to saddles, and drove the bonds from 20 other starts, and found 30 paths, repeats included. The choices were of these sorts: H goes to a bridging O of the same Zr atom; H goes to a bridging O that isn't bonded to that Zr atom. One of the lowest paths was then tried in DFT. A lower path, or another reaction altogether, may exist. Any barrier between the gas and the path's start wasn't searched for in DFT."}, "known_errors": ["This sort of step hasn't been checked against measurements on surfaces.", "A search with twice the effort and another seed led DFT to a highest saddle or a product over 0.1 eV lower in 8 of 28 repeated cases (by up to 1.19 eV), and to another sort of outcome in 3. On bare oxides alone, it found a lower one in 4 of 7. A finer k-mesh changed 14 cases' energies by 0.003 eV on average (0.4% of their mean size), and by at most 0.01.", "Molecules and crystals passed our check of the changes between like cases, against measured or tabulated enthalpies, which include the vibrations that these energies lack. r²SCAN+rVV10's mean errors, with their shares of the enthalpies' mean size, were 0.17 eV (5%) for 19 sublimations of halides, 0.10 eV (9%) for 13 gaseous dimers and adducts, 0.31 eV (33%) for 9 gas reactions that each exchange two to four F for Cl (half of it from InF₃ alone) and 0.33 eV (35%) for 4 reactions that form gaseous acetylacetonates. In the first two groups its values mostly lie above the enthalpies. On r²SCAN+rVV10's structures the four shares were 4, 8, 50 and 52% in HSE06-D3(BJ); 11, 10, 39 and 46% in rev-vdW-DF2; 43, 42, 41 and 53% in RPBE; 4, 5, 35 and 24% in ωB97M-V.", "Energies are electronic ones, extrapolated to no smearing, with no zero-point, thermal or entropy terms and no spin–orbit coupling. They hold for this slab and coverage, and the slab's size wasn't varied for this case."], "reacting_bonds": {"site_and_mechanism": "H goes to a bridging O of the same Zr atom", "bonds_to_form": ["O110–Zr99", "H109–O106"], "bonds_to_break": ["H109–O116"], "bonds_free_to_break_or_stay": ["O106–Zr99"]}, "outcome": "No barrier was found along this path. DFT followed it downhill to the reacted state. It starts 0.25 eV below the reactants apart, with the gas's nearest atom 2.7 Å from one of the surface's. The gas can also stay whole, as the adsorbed complex, and the barrier from that is unknown.", "values": [{"quantity": "barrier from the path's start to its end", "definition": "No saddle was found, in r²SCAN+rVV10. The other methods didn't test that.", "eV": {"r²SCAN+rVV10": 0.0}}, {"quantity": "adsorption energy", "definition": "The energy of the adsorbed complex less that of the reactants apart. It's negative where the gas binds, before it reacts. Only places near the reacting sites were searched.", "eV": {"r²SCAN+rVV10": -1.67, "HSE06-D3(BJ)": -1.68, "rev-vdW-DF2": -1.4, "RPBE": -0.01, "ωB97M-V": -1.78}, "agreement": "The slab's 4 methods with dispersion agree on the sign, and span 0.38 eV, or 23% of r²SCAN+rVV10's value."}, {"quantity": "reaction energy", "definition": "The energy of the path's end less that of the reactants apart. It's negative where the step releases energy. The product is the minimum in which this path ends, and may not be the lowest.", "eV": {"r²SCAN+rVV10": -2.43, "HSE06-D3(BJ)": -2.5, "rev-vdW-DF2": -2.03, "RPBE": -0.5, "ωB97M-V": -2.65}, "agreement": "The slab's 4 methods with dispersion agree on the sign, and span 0.62 eV, or 26% of r²SCAN+rVV10's value. RPBE, without dispersion, has the same sign as r²SCAN+rVV10."}, {"quantity": "reaction energy once the surface has settled", "definition": "The same equation's energy, with the surface after in the lowest form that a separate search found for the ligand on that atom. It was relaxed by DFT, at a cutoff of 570 eV throughout, and no path to it was calculated. This record's doubts don't cover that form. The surface's own O may have changed sites or bonds in it.", "eV": {"r²SCAN+rVV10": -2.66, "rev-vdW-DF2": -2.25, "RPBE": -0.78, "HSE06-D3(BJ)": -2.64, "ωB97M-V": -2.87}, "agreement": "The slab's 4 methods with dispersion agree on the sign, and span 0.62 eV, or 23% of r²SCAN+rVV10's value. RPBE, without dispersion, has the same sign as r²SCAN+rVV10."}], "states": {"about": "All of these are r²SCAN+rVV10's, unless a key names another method. An atom's number is its place in the cell, and a bonded neighbour is any atom within about 1.3 times the sum of the covalent radii, which at a saddle can be a mere contact. Energies count from the surface before the step, with any arriving gas far away. Stiff vibrations are the harmonic ones above 1300 cm⁻¹, of the atoms around the reacting bonds alone. A slab's gap and edges are those of the whole thin slab at its k-points, surface states and underside included, so they aren't the material's own. Where a molecule has no bound empty level, its LUMO is a state of its box. The dipole is the whole cell's, and is positive where its positive end is on top.", "in_order": [{"state": "the surface before the step", "is": "a minimum", "lengths_Å": {"O106–Zr99": 1.98}, "bonded_neighbours_Å": {"Zr99": "O106 1.98, O75 2.00, O96 2.13, O78 2.26, O105 2.27, O102 2.28", "O106": "Zr82 1.98, Zr99 1.98"}, "bader_charges_e": {"Zr99": 2.65, "O106": -1.21}, "gap_eV": {"r²SCAN+rVV10": 4.17, "HSE06-D3(BJ)": 5.26}, "band_edges_from_the_vacuum_eV": {"r²SCAN+rVV10": {"highest_filled": -6.88, "lowest_empty": -2.71}, "HSE06-D3(BJ)": {"highest_filled": -7.57, "lowest_empty": -2.31}}, "dipole_e_Å": 0.0}, {"state": "the arriving gas", "is": "a molecule of C₅H₈O₂", "lengths_Å": {"H109–O116": 1.03}, "stiff_vibrations_per_cm": [1336, 1555, 1634, 2607], "bonded_neighbours_Å": {"H109": "O116 1.03", "O110": "C111 1.25", "O116": "H109 1.03, C114 1.31"}, "bader_charges_e": {"H109": 0.64, "O110": -1.2, "O116": -1.2}, "homo_lumo_gap_eV": {"r²SCAN+rVV10": 4.08, "HSE06-D3(BJ)": 4.96}}, {"state": "the adsorbed complex", "is": "a minimum off the path, the lowest that was found with the gas whole, which may lie at another site", "energy_eV": -1.67, "lengths_Å": {"H109–O116": 1.03, "O110–Zr89": 2.35, "O116–Zr91": 2.47}, "stiff_vibrations_per_cm": [1495, 1559, 2672], "bonded_neighbours_Å": {"Zr89": "O94 2.09, O78 2.11, O80 2.13, O102 2.16, O87 2.17, O68 2.19, O110 2.35", "Zr91": "O70 2.04, O103 2.10, O87 2.11, O94 2.16, O79 2.21, O101 2.28, O116 2.47", "H109": "O116 1.03", "O110": "C111 1.27, Zr89 2.35", "O116": "H109 1.03, C114 1.33, Zr91 2.47"}, "bader_charges_e": {"Zr89": 2.68, "Zr91": 2.67, "H109": 0.65, "O110": -1.26, "O116": -1.22, "sum over the atoms from the gas": 0.04}, "gap_eV": {"r²SCAN+rVV10": 2.85, "HSE06-D3(BJ)": 3.9}, "dipole_e_Å": 0.83, "other_bonds_since_the_reactants": "Zr89–O110 and Zr91–O116 formed"}, {"state": "the path's start", "is": "no minimum, but the point from which DFT's free relaxation began, as the potential's search placed it", "energy_eV": -0.25, "lengths_Å": {"O110–Zr99": 3.74, "H109–O106": 2.68, "H109–O116": 1.0, "O106–Zr99": 1.98}}, {"state": "the path's end", "is": "a minimum", "energy_eV": -2.43, "lengths_Å": {"O110–Zr99": 2.19, "H109–O106": 0.96, "H109–O116": 2.52, "O106–Zr99": 2.19}, "stiff_vibrations_per_cm": [1417, 1544, 3817], "bonded_neighbours_Å": {"Zr99": "O96 2.03, O75 2.10, O106 2.19, O110 2.19, O78 2.20, O105 2.24, O102 2.33", "O106": "H109 0.96, Zr82 2.10, Zr99 2.19", "H109": "O106 0.96", "O110": "C111 1.27, Zr99 2.19", "O116": "C114 1.28, Zr88 2.19"}, "bader_charges_e": {"Zr99": 2.71, "O106": -1.28, "H109": 0.61, "O110": -1.27, "O116": -1.28, "sum over the atoms from the gas": -0.1}, "gap_eV": {"r²SCAN+rVV10": 3.74, "HSE06-D3(BJ)": 4.61}, "dipole_e_Å": 0.45, "other_bonds_since_the_reactants": "Zr88–O116 formed"}]}, "structures": {"about": "Positions in Å of the reacting groups and the atoms that hold them, with the vacuum along +z. The minima and saddles are r²SCAN+rVV10's. The slab is periodic in its plane, so two bonded atoms may be printed a cell apart.", "the path's start": "O75 -0.27 2.79 12.33; O78 -3.08 3.64 12.67; Zr82 1.42 1.84 13.39; Zr88 2.03 5.77 13.38; O96 0.10 5.23 13.89; Zr99 -1.20 3.54 13.94; O102 -2.42 1.65 14.28; O105 -2.35 5.46 14.36; O106 0.34 2.67 14.83; H109 0.19 3.57 17.35; O110 -1.43 3.68 17.68; C111 -1.40 3.98 18.89; C112 -2.67 4.15 19.68; C113 -0.17 4.18 19.59; C114 1.04 4.02 18.95; C115 2.35 4.19 19.63; O116 1.13 3.68 17.68; H117 -2.78 5.20 19.97; H118 -2.62 3.58 20.61; H119 -3.54 3.85 19.11; H120 -0.18 4.45 20.63; H121 2.88 3.24 19.65; H122 2.23 4.56 20.65; H123 2.97 4.89 19.06", "the path's end": "O75 -0.29 2.59 12.40; O78 -3.03 3.62 12.68; Zr82 1.53 1.74 13.24; Zr88 2.01 5.72 13.52; O96 -0.02 5.16 13.52; Zr99 -1.25 3.61 13.97; O102 -2.42 1.61 14.29; O105 -2.40 5.50 14.28; O106 0.51 2.65 14.84; H109 0.84 3.15 15.59; O110 -1.12 4.12 16.10; C111 -1.33 5.21 16.71; C112 -2.64 5.35 17.42; C113 -0.42 6.30 16.77; C114 0.93 6.39 16.39; C115 1.69 7.59 16.88; O116 1.57 5.56 15.66; H117 -2.64 6.12 18.18; H118 -2.91 4.39 17.86; H119 -3.40 5.59 16.67; H120 -0.76 7.12 17.39; H121 2.76 7.43 16.75; H122 1.47 7.80 17.93; H123 1.39 8.47 16.30"}, "run_times": ["search for a molecule's low forms with the learned potential OrbMol-v2 (15 atoms): 105 s on 8 vCPUs (AMD EPYC).", "search for the step's paths with the learned potential PET-MAD and D3(BJ) (123 atoms): 3,215 s on 16 vCPUs (Intel Xeon).", "r²SCAN+rVV10 relaxation, with the learned potential PET-MAD choosing the steps, 9 runs (108 to 123 atoms): 32 to 85 s each on 16 vCPUs (AMD EPYC).", "r²SCAN+rVV10 single point, with a search for lower electronic states, 11 runs (108 to 123 atoms): 66 to 235 s each on 16 vCPUs (AMD EPYC, Intel Xeon).", "r²SCAN+rVV10 relaxation of a molecule in the DFT code, with the learned potential PET-MAD choosing the steps (15 atoms): 26 s on 8 vCPUs (AMD EPYC).", "r²SCAN+rVV10 single point of a molecule in the DFT code, with a search for lower electronic states, 2 runs (15 atoms): 35 to 48 s each on 8 vCPUs (AMD EPYC).", "r²SCAN+rVV10 search for saddles and their ends in the DFT code, with the learned potential PET-MAD choosing the steps (123 atoms): 442 s on 16 vCPUs (AMD EPYC).", "rev-vdW-DF2 single point of a molecule in the DFT code, with a search for lower electronic states, 2 runs (15 atoms): 24 to 30 s each on 8 vCPUs (AMD EPYC).", "RPBE single point of a molecule in the DFT code, with a search for lower electronic states, 2 runs (15 atoms): 13 to 18 s each on 8 vCPUs (AMD EPYC).", "HSE06-D3(BJ) single point of a molecule in the DFT code, with a search for lower electronic states (15 atoms): 35 s on 8 vCPUs (AMD EPYC).", "ωB97M-V single point of a molecule in the DFT code, with a search for lower electronic states (15 atoms): 82 s on 8 vCPUs (AMD EPYC).", "rev-vdW-DF2 single point, with a search for lower electronic states, 3 runs (108 to 123 atoms): 32 to 44 s each on 16 vCPUs (AMD EPYC).", "RPBE single point, with a search for lower electronic states, 3 runs (108 to 123 atoms): 24 to 32 s each on 16 vCPUs (AMD EPYC).", "HSE06-D3(BJ) single point, with a search for lower electronic states, 3 runs (108 to 123 atoms): 17 to 20 s each on one H200.", "ωB97M-V single point, with a search for lower electronic states, 2 runs (108 atoms): 36 s each on one H200.", "rev-vdW-DF2 single points on 2 structures in the DFT code, with a search for lower electronic states (123 atoms): 160 s on 16 vCPUs (AMD EPYC).", "RPBE single points on 2 structures in the DFT code, with a search for lower electronic states (123 atoms): 71 s on 16 vCPUs (AMD EPYC).", "HSE06-D3(BJ) single points on 2 structures in the DFT code, with a search for lower electronic states (123 atoms): 32 s on one H200.", "ωB97M-V single points on 2 structures in the DFT code, with a search for lower electronic states (123 atoms): 89 s on one H200.", "r²SCAN+rVV10 force constants by finite differences in the DFT code, 3 runs (108 to 123 atoms): 312 to 1,096 s each on 16 vCPUs (AMD EPYC, Intel Xeon).", "r²SCAN+rVV10 force constants by finite differences in the DFT code (15 atoms): 125 s on 8 vCPUs (AMD EPYC).", "search for low forms with the learned potential PET-MAD and D3(BJ), 3 runs (111 to 123 atoms): 1,889 to 3,249 s each on 16 vCPUs (AMD EPYC, Intel Xeon).", "search for low forms with the learned potential PET-MAD and D3(BJ), 2 runs (108 to 111 atoms): 1,792 to 2,085 s each on 32 vCPUs (AMD EPYC, Intel Xeon).", "ωB97M-V single point, with a search for lower electronic states (123 atoms): 44 s on one H100.", "r²SCAN+rVV10 relaxation of a molecule in the DFT code, with the learned potential OrbMol-v2 choosing the steps (15 atoms): 28 s on 16 vCPUs (AMD EPYC).", "HSE06-D3(BJ) single point of a molecule in the DFT code, with a search for lower electronic states (15 atoms): 13 s on one H200.", "ωB97M-V single point of a molecule in the DFT code, with a search for lower electronic states (15 atoms): 21 s on one H200."]}